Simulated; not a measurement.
{"formula": "Zr3AlN", "space_group": "Cmcm", "property": "Bader charges", "method": {"name": "r²SCAN, with Bader's analysis of the density", "program": "our DFT code", "known_error": "In our tests on over 100 crystals, our DFT code's and VASP's mean charges of an element differed by 0.01 e in the median, and by about 0.3 e at most, in perchlorates, where our DFT code's match a calculation with all the electrons."}, "notes": ["Sites are numbered by element in the order of the structure's list, and are given only where an element's atoms differ by 0.05 e or more.", "A Bader charge is not an oxidation state: in a salt it's usually smaller, and in an alloy it also counts how the atoms share the space.", "Our own script averages the atoms' charges, and gives any maximum of the density on a bond between two like atoms of a non-metal or metalloid to those atoms.", "Electrons between the atoms, as in an electride, count as an atom's unless the density has a maximum there."], "values": {"mean_charges_e": {"Zr": 1.17, "Al": -1.55, "N": -1.96}, "charges_of_unlike_sites_e": {"Zr1": 1.05, "Zr2": 1.23}, "mean_basin_volumes_Å3": {"Zr": 16.6, "Al": 25.2, "N": 12.5}}, "structure": {"cell": {"a": 3.37, "b": 11.539, "c": 8.996}, "sites": [["Zr", "4c", 0, 0.0451, 0.25], ["Zr", "8f", 0, 0.3733, 0.0423], ["Al", "4c", 0, 0.7474, 0.25], ["N", "4a", 0, 0, 0]], "relaxed_in": "r²SCAN", "starting_structure": "a calculated one from the Materials Project"}, "ground_state": {"method": "r²SCAN", "program": "our DFT code", "energy_above_hull_meV_per_atom": 0, "magnetic_order": "none"}, "run_times": {"this_property": ["Our DFT code, r²SCAN single point with Bader charges (10 atoms, 576 k-points): 17 s on 4 vCPUs (AMD EPYC)."]}}